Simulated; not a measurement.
{"formula": "CaAu3Ga4", "space_group": "P4/mmm", "property": "electric field gradients and quadrupole couplings", "method": {"name": "r²SCAN", "program": "dft", "known_error": "These runs use's own PAW data, which differ from the ground state's."}, "notes": ["The gradients are for atoms at rest. Vzz is the tensor's principal value of largest size. A coupling is the size of eQVzz/h, for the isotope's tabulated quadrupole moment Q (Stone, IAEA, INDC(NDS)-0833, 2021). A site's number counts its element's sites in the structure's order.", "Spin–orbit coupling is left out, which can move the gradients at and beside Au. In our tests it moved some heavy elements' by next to nothing, and Bi's in Bi₂Se₃ by over half."], "caution": "Some of these results are doubtful; see the notes after them.", "values": {"sites": {"Ca": {"Vzz_1e21_V_per_m2": 2.46, "asymmetry": 0.0, "isotope": "43Ca", "quadrupole_coupling_size_MHz": 2.43, "highest_NQR_line_MHz": 0.52}, "Au1": {"Vzz_1e21_V_per_m2": 5.95, "asymmetry": 0.0, "Vzz_axis": "along c", "isotope": "197Au", "quadrupole_coupling_size_MHz": 78.6, "highest_NQR_line_MHz": 39.3}, "Au2": {"Vzz_1e21_V_per_m2": -19.2, "asymmetry": 0.0, "Vzz_axis": "along c (towards a neighbouring Au)", "isotope": "197Au", "quadrupole_coupling_size_MHz": 254, "highest_NQR_line_MHz": 127}, "Ga": {"Vzz_1e21_V_per_m2": -1.18, "asymmetry": 0.98, "isotope": "69Ga", "quadrupole_coupling_size_MHz": 4.87, "highest_NQR_line_MHz": 2.8}}}, "structure": {"cell": {"a": 4.24, "c": 8.86}, "sites": [["Ca", "1a", 0, 0, 0], ["Au", "1b", 0, 0, 0.5], ["Au", "2h", 0.5, 0.5, 0.1538], ["Ga", "4i", 0, 0.5, 0.3245]], "relaxed_in": "r²SCAN", "starting_structure": "a calculated one from the Alexandria database"}, "ground_state": {"method": "r²SCAN", "program": "dft", "energy_above_hull_meV_per_atom": 9, "magnetic_order": "none"}, "notes_on_the_results": {"notes": ["At Au1, a coarser mesh of k-points changes the gradient by 7%.", "By Löwdin's projections in the DFT code, Au1's d orbitals hold 9.50 electrons, and dxy + dx²−y² − (dxz + dyz)/2 − dz² is −0.01, with z along the axis of Vzz; Au2's d orbitals hold 9.60 electrons, and dxy + dx²−y² − (dxz + dyz)/2 − dz² is −0.01, with z along the axis of Vzz. These counts move charge from anions to cations, so they compare only between sites with like neighbours, and to about 0.03 electron. A positive imbalance makes Vzz more positive, but uneven p orbitals, which aren't counted, often outweigh it.", "The gradient at Au1 and Au2 is less sure than the known error says. Those of linear gold(I) were 11 to 38% too small, and those of square-planar gold(III) up to 1.9 mm/s off, most of all where the measured one is near zero.", "At Ca and Ga, a coarser mesh of k-points may change the gradient by up to a quarter, or by 0.04 × 10²¹ V/m² where it is small.", "Where the asymmetry is near 1, Vzz's sign and axis say little."]}, "run_times": {"this_property": ["r²SCAN single point with electric field gradients (8 atoms, 2,400 k-points): 46 s on 4 vCPUs (Intel Xeon).", "r²SCAN single point with electric field gradients on a coarser k-mesh as a check (8 atoms, 1,152 k-points): 28 s on 4 vCPUs (Intel Xeon).", "r²SCAN single point (8 atoms, 512 k-points): 22 s on 4 vCPUs (AMD EPYC).", "Together these used 6.4 vCPU-minutes."]}}